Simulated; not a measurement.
{"formula": "UMoB4", "space_group": "Cmmm", "property": "electric field gradients and quadrupole couplings", "method": {"name": "r²SCAN", "program": "dft", "known_error": "In our tests on 74 crystals, none a known magnet or with a U, 83 quadrupole couplings lay typically 10% from the measured ones, but small ones can be far off, and in four salts with nearly degenerate d orbitals Fe's Mössbauer splittings were mostly 1.6 to 3 times too large."}, "notes": ["The gradients are for atoms at rest. Vzz is the tensor's principal value of largest size. A coupling is the size of eQVzz/h, for the isotope's tabulated quadrupole moment Q (Stone, IAEA, INDC(NDS)-0833, 2021). A site's number counts its element's sites in the structure's order.", "Spin–orbit coupling is left out, which can move the gradients at and beside U. In our tests it moved some heavy elements' by next to nothing, and Bi's in Bi₂Se₃ by over half.", "The remaining notes are on the crystal's structure and ground state.", "A partly filled 5f shell has several states in r²SCAN, and a calculation can end in one that is up to 0.1 eV per atom above the lowest, with another gap and another ranking of the magnetic orders. In our tests, r²SCAN's volumes for metals with moments on uranium ran from 4% too small to 7% too large.", "DFT can miss strong correlation in the 5f bands of uranium, so the real states at the Fermi level may be quite different.", "r²SCAN can give a metal moments that are too large, or that the real one lacks, and can choose the wrong order."], "caution": "Some of these results are doubtful; see the notes after them.", "structure": {"cell": {"a": 7.329, "b": 9.377, "c": 3.687}, "sites": [["U", "4i", 0, 0.1995, 0], ["Mo", "4g", 0.3207, 0, 0], ["B", "4h", 0.1218, 0, 0.5], ["B", "4j", 0, 0.4072, 0.5], ["B", "8q", 0.2246, 0.3416, 0.5]], "relaxed_in": "r²SCAN", "starting_structure": "a calculated one from the Materials Project"}, "values": {"sites": {"U": {"Vzz_1e21_V_per_m2": null}, "Mo": {"Vzz_1e21_V_per_m2": 2.61, "asymmetry": 0.76, "isotope": "95Mo", "quadrupole_coupling_size_MHz": 1.39, "highest_NQR_line_MHz": 0.383}, "B1": {"Vzz_1e21_V_per_m2": 0.51, "asymmetry": 0.03, "Vzz_axis": "along b", "isotope": "11B", "quadrupole_coupling_size_MHz": 0.505, "highest_NQR_line_MHz": 0.253}, "B2": {"Vzz_1e21_V_per_m2": 0.44, "asymmetry": 0.22, "Vzz_axis": "along c", "isotope": "11B", "quadrupole_coupling_size_MHz": 0.436, "highest_NQR_line_MHz": 0.22}, "B3": {"Vzz_1e21_V_per_m2": -0.48, "asymmetry": 0.32, "isotope": "11B", "quadrupole_coupling_size_MHz": 0.471, "highest_NQR_line_MHz": 0.24}}}, "ground_state": {"method": "r²SCAN", "program": "dft", "energy_above_hull_meV_per_atom": 4, "magnetic_order": "antiferromagnetic"}, "notes_on_the_results": {"notes": ["In 10²¹ V/m², Vzz comes out as −7.46 (asymmetry 0.20) at U. That isn't given as a value, since the f shell may be partly filled, and this calculation can't be relied on for which of its orbitals are filled.", "By Löwdin's projections, B1's p orbital along the axis of Vzz holds 0.77 electrons, and the two across it 0.85 each on average; B2's p orbital along the axis of Vzz holds 0.86 electrons, and the two across it 0.84 each on average; B3's p orbital along the axis of Vzz holds 0.85 electrons, and the two across it 0.82 each on average. These counts move charge from anions to cations, so they compare only between sites with like neighbours, and to about 0.03 electron. In our tests an imbalance of under 0.2 electron followed the gradient poorly.", "At Mo, a coarser mesh of k-points may change the gradient by up to a quarter, or by 0.04 × 10²¹ V/m² where it is small.", "The gradients are those of the magnetic state, whose order, uneven filling of the orbitals or slight distortion can give a site a gradient or an asymmetry that the structure's symmetry forbids. Where it makes a site's atoms differ, the largest is given. Vzz runs from −0.48 to −0.46 at B3. An NQR line leaves out the hyperfine field of that order, which would split it.", "The remaining notes are on the crystal's structure and ground state.", "The ground state's moments on uranium are the spins alone, without the orbital moments that spin–orbit coupling brings. The real moments on uranium, and their order, may be quite different, and in many such metals they vanish."]}, "run_times": {"this_property": ["r²SCAN single point with electric field gradients, 2 runs (24 atoms, spin-polarised): 87 s (392 k-points) and 2.0 min (840 k-points) on 16 vCPUs (AMD EPYC).", "r²SCAN single point (24 atoms, 480 k-points, spin-polarised): 79 s on 16 vCPUs (AMD EPYC).", "Together these used 76 vCPU-minutes."]}}